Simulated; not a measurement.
{"formula": "K2NaCdBr5", "space_group": "Cmc2_1", "property": "spin–orbit splittings at the band edges", "method": {"name": "r²SCAN with spin–orbit coupling", "program": "dft", "known_error": "In our tests on 11 semiconductors with no atom heavier than tellurium, r²SCAN's split-off energies were typically 5% under the measured ones (in Carrier and Wei, arXiv:cond-mat/0403409), while its gaps are usually too narrow, and its spin splittings have had only one test against measurement (Sakano et al., arXiv:1205.3005)."}, "notes": ["The bands, and so the gap, were made self-consistent with spin–orbit coupling, with no atom moved.", "Coordinates of k are in the reciprocal axes of the conventional cell.", "The remaining notes are on the crystal's structure and ground state.", "The gap of a halide in r²SCAN+rVV10 is typically 25 to 35% too narrow, by our tests."], "structure": {"cell": {"a": 4.333, "b": 18.285, "c": 13.771}, "sites": [["K", "4a", 0, 0.1129, 0], ["K", "4a", 0, 0.1502, 0.3797], ["Na", "4a", 0, 0.2133, 0.6694], ["Cd", "4a", 0, 0.4724, 0.2442], ["Br", "4a", 0, 0.0498, 0.6367], ["Br", "4a", 0, 0.2839, 0.0304], ["Br", "4a", 0, 0.3268, 0.3128], ["Br", "4a", 0, 0.3759, 0.6905], ["Br", "4a", 0, 0.4859, 0.9244]], "relaxed_in": "r²SCAN+rVV10", "starting_structure": "a calculated one from the Alexandria database"}, "values": {"r²SCAN_gap_without_the_coupling_eV": 3.28, "r²SCAN_gap_with_the_coupling_eV": 3.18, "valence_top_at": "near k = (0, 0.25, 0)", "conduction_bottom_at": "Γ", "valence_spin_splitting_meV": 17, "conduction_spin_splitting_meV": 0, "conduction_spin_splitting_coefficient_α_eV_Å": 0.07}, "ground_state": {"method": "r²SCAN+rVV10", "program": "dft", "energy_above_hull_meV_per_atom": 26, "magnetic_order": "none"}, "notes_on_the_results": {"notes": ["Without the coupling, neither edge is a threefold level that lies clear of the other bands, so no split-off energy is given.", "Spins at the valence edge: the band's two branches lie 17 meV apart. The edge lies 0.086 Å⁻¹ from Γ, where time reversal makes them meet, and 10 meV higher than the band there. The mean of the two branches is higher at the edge too, and without the coupling the edge already lies 0.11 Å⁻¹ from Γ. So it has been moved by something besides the splitting, and no linear coefficient describes it. Close to Γ the band's branches part by 2αk, with α of 0.19 eV Å along [0 1 0] and next to nothing across it, which doesn't count as the edge's.", "Spins at the conduction edge: the band's two branches lie within 1 meV of each other. Near Γ they part by 2αk, with a linear coefficient α of 0.07 eV Å along [1 0 0] and next to nothing across it. The spins keep mostly to one axis, along [0 1 0]. Their component along it makes up 99% of their squared length, with each direction of k weighted by its splitting squared. Rashba's pattern makes up 42% of the spins' squared length, with the same weights."]}, "run_times": {"this_property": ["r²SCAN single point, 2 runs (18 atoms): 22 s (20 k-points) and 57 s (80 k-points) on 4 vCPUs (Intel Xeon).", "r²SCAN single point with band energies (18 atoms, 20 k-points, bands at 54 k-points): 18 s on 16 vCPUs (Intel Xeon).", "r²SCAN single point with band energies (18 atoms, 20 k-points, bands at 15 k-points): 52 s on 4 vCPUs (Intel Xeon).", "r²SCAN+SOC single point with band energies (18 atoms, 20 k-points, with a search for the band edges over many further k-points): 3.1 min on 16 vCPUs (Intel Xeon).", "Together these used 63 vCPU-minutes."]}}